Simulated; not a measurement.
{"formula": "La2ScIr3Ge4", "space_group": "P-4m2", "property": "optical response and colour of a metal", "method": {"name": "r²SCAN", "program": "dft", "known_error": "In our tests on 21 metals, its reflectance near 633 nm missed the measured one by 4 percentage points in the median, but by 19 to 28 in copper, TiN and AuAl₂, and in an earlier test by 38 in VN."}, "notes": ["The spectrum is that of independent particles, without local fields or spin–orbit coupling. The free electrons' damping isn't calculated, but taken as 0.1 eV. The transitions between bands are smeared by 0.1 eV, and their lifetimes, which would smooth peaks and dips, are left out.", "A reflectance is a flat surface's at normal incidence, and the colour is that of its mirror reflection in daylight. They and ε are means over polarisations. The film is free-standing and has that mean ε, and the sunlight is AM1.5G. The sphere is far smaller than the wavelength, and a value for a range is a mean over photon energy.", "r²SCAN misplaces the f levels of La, so the transitions from or to them are unreliable.", "The lowest plasmon is taken as the first energy at which ε₁ rises through zero with an ε₂ under 2, or under 5 if that zero is sharp. The strongest peak of energy loss can lie far higher. Over 8 eV ε₁ often grazes zero, so the plasmon can be many eV wide, and another zero could have counted. Its energy hasn't been tested against measurement."], "values": {"unscreened_plasma_energy_of_free_electrons_eV": 4.12, "least_unscreened_plasma_energy_over_polarisations_eV": 2.4, "polarisation_of_plasmon_and_onset": "across c", "lowest_plasmon_eV": 15.87, "interband_onset_eV": null, "reflectance_percent": {"450 nm": 44, "550 nm": 44, "633 nm": 48, "650 nm": 49}, "permittivity_at_633_nm": {"ε1": -0.48, "ε2": 14}, "interband_ε2": {"0.5 eV": 62, "0.75 eV": 41, "1 eV": 27, "1.25 eV": 18, "1.5 eV": 16, "2 eV": 13, "3 eV": 11, "5 eV": 10}, "plasmonic_quality_−ε1/ε2_at_633_nm": 0.04, "colour_CIELAB": {"L*": 72, "a*": 1, "b*": 1, "C*": 2}, "sunlight_absorbed_by_an_opaque_piece_percent": 45, "daylight_through_a_10_nm_film_percent": 33, "width_of_hyperbolic_range_eV": 0.0, "absorption_of_a_small_sphere_in_water_um2_per_um3": {"400 to 700 nm": 18, "700 to 1350 nm": 7.5}, "mean_interband_ε2_from_800_to_2500_nm": 30}, "structure": {"cell": {"a": 4.293, "c": 10.72}, "sites": [["La", "2g", 0, 0.5, 0.2642], ["Sc", "1a", 0, 0, 0], ["Ir", "1b", 0.5, 0.5, 0], ["Ir", "2g", 0, 0.5, 0.6177], ["Ge", "1c", 0.5, 0.5, 0.5], ["Ge", "1d", 0, 0, 0.5], ["Ge", "2g", 0, 0.5, 0.8494]], "relaxed_in": "r²SCAN", "starting_structure": "a calculated one from the Alexandria database"}, "ground_state": {"method": "r²SCAN", "program": "dft", "energy_above_hull_meV_per_atom": 86, "magnetic_order": "none"}, "notes_on_the_results": {"notes": ["The free electrons' plasma energy is 4.12 eV (4.8 across c and 2.4 along c). The plasmon is given for light polarised across c, where the crystal conducts best. That polarisation's ε₁ first rises through zero at 1.61 eV, but with an ε₂ of 14 that is too damped to count as a plasmon. The lowest zero that is sharp, or has little loss, is the plasmon at 15.87 eV.", "For light polarised across c, the ε₂ of the transitions between bands is already over 1 at 0.3 eV, the lowest energy that is looked at, so no onset is given. A clear window, in which it stays under 1 just above the plasmon, is looked for only where the plasmon lies under 5 eV.", "At 633 nm, depending on the polarisation, it reflects 47% across c and 51% along c, a contrast of 4 points.", "The absorption of a small sphere of it in water has no strong, clear peak between 0.5 and 5 eV, but rises to 45 μm² per μm³ by 5 eV. The sphere's plasmon needs ε₁ near −3.5 and a small ε₂.", "From 4.96 eV to 5.72 eV, ε₁ is negative for one polarisation and positive for another, and that is the widest of several such stretches. But to count as hyperbolic it has to be larger in size than ε₂ in both, and no such range is 0.05 eV wide. Within that stretch it comes nearest at 5.28 eV, where ε is 1.1 + 8.5i across c and −1.6 + 8.6i along c."]}, "run_times": {"this_property": ["r²SCAN single point with independent-particle optics (10 atoms, 294 k-points, 147-point k-mesh for the optics, 175 bands, k·p interpolation between the k-points): 1.7 min on 4 vCPUs (AMD EPYC)."]}}